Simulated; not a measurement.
{"formula": "C17H11Cl2N3Zn", "space_group": "P-1", "property": "orbital make-up of the electronic states", "method": {"name": "r²SCAN+rVV10, with Löwdin's projections of the states", "program": "our DFT code", "known_error": "In our tests on 61 crystals, our DFT code and VASP agreed within 0.05 eV on a centre and 1 point on a share nine times in ten, but another choice of orbitals often changes a share by 10 to 60% of itself, and typically moves a centre by 0.1 eV, or by 0.3 for an early metal's d and 0.7 for a metal's p."}, "notes": ["Our DFT code projects the states on free atoms' orbitals, made orthogonal by Löwdin's method, and our own script averages over energy, so counts and shares are approximate.", "A shell's centre is the mean energy of the middle 80% of its filled states, over all its element's atoms, and its marks are the means around their 10% and 90% points. Its count includes its share of the bonds, so a formally empty shell has one too.", "In our tests against measurement (in arXiv:1505.05245 and arXiv:2007.11150), r²SCAN put the d states of Zn and Cd 1.6 to 3.2 eV too high.", "Energies are from the valence-band top, and states are counted down to −12 eV, or −17 for Zn 3d. A shell may have gaps between its marks, so its centre is a mean and needn't be a level. Weight in a distant band can pull a mark far out, and the centre too.", "The shares of the highest filled and the lowest empty state are means over any states that are degenerate with them. Those within 0.3 eV can differ, since a flatter band nearby can outweigh that state.", "The rest of the states lies in shells that aren't named, such as most elements' outer s, or in no orbital, as between the atoms. Most metals' empty p shells aren't projected on, so their neighbours' counts and shares take in part of that weight."], "caution": "Some of these results are doubtful; see the notes after them.", "structure": {"cell": {"a": 7.911, "b": 8.242, "c": 12.808, "alpha": 74, "beta": 80.71, "gamma": 67.87}, "sites": [["Zn", "2i", 0.0844, 0.0204, 0.1628], ["C", "2i", 0.0513, 0.6585, 0.7596], ["C", "2i", 0.0738, 0.376, 0.1455], ["C", "2i", 0.1114, 0.5346, 0.1129], ["C", "2i", 0.1165, 0.0586, 0.5881], ["C", "2i", 0.1364, 0.8784, 0.6295], ["C", "2i", 0.1767, 0.5199, 0.7109], ["C", "2i", 0.2105, 0.2862, 0.4479], ["C", "2i", 0.2188, 0.106, 0.4937], ["C", "2i", 0.2421, 0.5509, 0.0281], ["C", "2i", 0.2614, 0.7473, 0.5733], ["C", "2i", 0.282, 0.5636, 0.6197], ["C", "2i", 0.2868, 0.2537, 0.0153], ["C", "2i", 0.3142, 0.327, 0.3555], ["C", "2i", 0.3325, 0.408, 0.9791], ["C", "2i", 0.3397, 0.9651, 0.4419], ["C", "2i", 0.431, 0.1892, 0.3035], ["C", "2i", 0.4441, 0.0136, 0.3452], ["N", "2i", 0.0369, 0.8291, 0.7216], ["N", "2i", 0.1594, 0.239, 0.0956], ["N", "2i", 0.3592, 0.7909, 0.4819], ["H", "2i", 0.022, 0.1599, 0.6294], ["H", "2i", 0.0424, 0.6442, 0.1528], ["H", "2i", 0.1227, 0.3898, 0.4893], ["H", "2i", 0.191, 0.3805, 0.7476], ["H", "2i", 0.271, 0.6751, 0.0015], ["H", "2i", 0.3092, 0.4647, 0.3215], ["H", "2i", 0.3511, 0.14, 0.978], ["H", "2i", 0.3832, 0.4606, 0.582], ["H", "2i", 0.4364, 0.4127, 0.9133], ["H", "2i", 0.4666, 0.0919, 0.694], ["H", "2i", 0.513, 0.2228, 0.23], ["Cl", "2i", 0.1637, 0.011, 0.879], ["Cl", "2i", 0.3232, 0.7737, 0.2052]], "relaxed_in": "r²SCAN+rVV10", "starting_structure": "a measured one from the Crystallography Open Database"}, "values": {"filled_shells": {"Zn 3d": {"electrons_per_atom": 10.0, "centre_eV": -5.35, "lower_mark_eV": -6.0, "upper_mark_eV": -3.7}, "C 2p": {"electrons_per_atom": 2.7, "centre_eV": -5.16, "lower_mark_eV": -9.8, "upper_mark_eV": -1.4}, "N 2p": {"electrons_per_atom": 3.6, "centre_eV": -4.54, "lower_mark_eV": -9.7, "upper_mark_eV": -0.9}, "H 1s": {"electrons_per_atom": 0.7, "centre_eV": -5.99, "lower_mark_eV": -10.0, "upper_mark_eV": -3.4}, "Cl 3p": {"electrons_per_atom": 5.7, "centre_eV": -1.59, "lower_mark_eV": -3.6, "upper_mark_eV": -1.0}}, "shares_within_0.3_eV_of_the_valence_band_top_percent": {"C 2p": 81, "N 2p": 16, "Cl 3p": 2, "the rest": 1}, "shares_within_0.3_eV_of_the_conduction_band_bottom_percent": {"C 2p": 72, "N 2p": 24, "Cl 3p": 1, "the rest": 3}, "shares_of_the_highest_filled_state_percent": {"C 2p": 81, "N 2p": 17, "Cl 3p": 1, "the rest": 1}, "shares_of_the_lowest_empty_state_percent": {"C 2p": 72, "N 2p": 24, "Cl 3p": 1, "the rest": 3}}, "ground_state": {"method": "r²SCAN+rVV10", "program": "our DFT code", "energy_above_hull_meV_per_atom": 208, "magnetic_order": "none"}, "notes_on_the_results": {"notes": ["What a shell has below the lowest energy that is counted, as in the 2s bands of N, O and F, is left out, so its count can be short. That limit may run through a band here, so the marks and centres of H 1s may depend on it.", "The remaining notes are on the crystal's structure and ground state.", "In our tests on crystals of molecules, so narrow a gap in r²SCAN+rVV10 was typically 25 to 40% narrower than HSE06's, which may itself be too narrow."]}, "run_times": {"this_property": ["Our DFT code, r²SCAN+rVV10 single point with density of states (68 atoms, 48 k-points, 320-point k-mesh for the density of states): 4.1 min on 16 vCPUs (Intel Xeon)."]}}